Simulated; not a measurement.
{"formula": "VPd6Au", "space_group": "P4/mmm", "property": "Mössbauer parameters", "of": {"nucleus": "197Au"}, "method": {"name": "r²SCAN", "program": "dft", "known_error": "Those of linear gold(I) were 11 to 38% too small, and those of square-planar gold(III) up to 1.9 mm/s off, most of all where the measured one is near zero. These runs use the DFT code's usual PAW data, as the ground state did."}, "notes": ["The hyperfine field rests on the calculated magnetic order, leaves out its orbital and dipolar parts, which can be as large, and isn't given as a value. It has hardly been tested at this nucleus, and may be several times off.", "Spin–orbit coupling is left out, which can move the gradients at and beside Au. In our tests it moved some heavy elements' by next to nothing, and Bi's in Bi₂Se₃ by over half.", "The gradients are those of the magnetic state, whose order, uneven filling of the orbitals or slight distortion can give a site a gradient or an asymmetry that the structure's symmetry forbids.", "The remaining notes are on the crystal's structure and ground state.", "r²SCAN can give a metal moments that are too large, or that the real one lacks, and can choose the wrong order."], "values": {"sites": {"Au": {"isomer_shift_mm_per_s": null, "quadrupole_splitting_mm_per_s": 0.41, "Vzz_1e21_V_per_m2": 3.9, "asymmetry": 0, "Vzz_axis": "along c", "contact_hyperfine_field_T": null}}}, "structure": {"cell": {"a": 3.899, "c": 7.885}, "sites": [["V", "1a", 0, 0, 0], ["Pd", "1c", 0.5, 0.5, 0], ["Pd", "1d", 0.5, 0.5, 0.5], ["Pd", "4i", 0, 0.5, 0.2366], ["Au", "1b", 0, 0, 0.5]], "relaxed_in": "r²SCAN", "starting_structure": "a calculated one from the Alexandria database"}, "ground_state": {"method": "r²SCAN", "program": "dft", "energy_above_hull_meV_per_atom": 0, "magnetic_order": "antiferromagnetic"}, "notes_on_the_results": {"notes": ["The parameters are for atoms at rest. Velocities are for the γ ray of 77.3 keV. The splitting has the sign of eQVzz, for the ground level's tabulated quadrupole moment Q of +547 mb (Stone, IAEA, INDC(NDS)-0833, 2021).", "At Au the isomer shift comes out as +1.79 mm/s.", "At Au the calculation gives a contact hyperfine field of zero.", "By Löwdin's projections in the DFT code, Au's d orbitals hold 9.71 electrons, and dxy + dx²−y² − (dxz + dyz)/2 − dz² is 0.00, with z along the axis of Vzz. These counts move charge from anions to cations, so they compare only between sites with like neighbours, and to about 0.03 electron. A positive imbalance makes Vzz more positive, but uneven p orbitals, which aren't counted, often outweigh it.", "The isomer shift is against a source in Pt, from the density at the nucleus by a straight line that is fitted to the measured shifts of 12 sites. It misses those by nearly a fifth of their range, so the shift isn't given as a value."]}, "run_times": {"this_property": ["r²SCAN single point with electric field gradients (16 atoms, 800 k-points, spin-polarised): 2.4 min on 16 vCPUs (Intel Xeon).", "r²SCAN single point with electric field gradients on a coarser k-mesh as a check (16 atoms, 392 k-points, spin-polarised): 3.9 min on 4 vCPUs (Intel Xeon).", "r²SCAN single point (16 atoms, 392 k-points, spin-polarised): 68 s on 16 vCPUs (AMD EPYC).", "Together these used 71 vCPU-minutes."]}}